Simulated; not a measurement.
{"formula": "CuCrZrS4", "space_group": "Cm", "property": "magnetocrystalline anisotropy and orbital moments", "method": {"name": "r²SCAN with spin–orbit coupling, in the projected form, by second variation", "program": "dft", "known_error": "On insulators with first-row d³ or high-spin d⁵ ions in our tests, it missed the measured anisotropy by up to 0.35 meV per magnetic atom. On eight of those in the DFT code, second variation missed by up to 0.13 meV, which was half of that crystal's measured value, and gave the wrong sign for one with a tiny anisotropy. r²SCAN has no unique form for spins that can tilt. On 60 random magnets with small cells, in the DFT code but with older PAW data and coarser k-meshes, the spin–orbit part in its multicollinear form, which we trust less, differed from the projected form's by a median of 21%, and had the other sign for 6. In the projected form, second variation came within 10% of self-consistent runs for 56 of the 58 of those that had both."}, "notes": ["The anisotropy is for 0 K, and includes the dipolar energy. We haven't tested the orbital moments against measurements.", "An element's sites are numbered as they come in the structure.", "The remaining notes are on the crystal's structure and ground state.", "r²SCAN can choose the wrong magnetic order, or give one to a crystal that really has none."], "caution": "Some of these results are doubtful; see the notes after them.", "structure": {"cell": {"a": 12.549, "b": 3.599, "c": 6.189, "beta": 98.67}, "sites": [["Cu", "2a", 0, 0, 0], ["Cr", "2a", 0.2179, 0, 0.0656], ["Zr", "2a", 0.712, 0, 0.5578], ["S", "2a", 0.0973, 0, 0.7097], ["S", "2a", 0.3265, 0, 0.4224], ["S", "2a", 0.5959, 0, 0.1819], ["S", "2a", 0.8229, 0, 0.9479]], "relaxed_in": "r²SCAN", "starting_structure": "a calculated one from the Alexandria database"}, "values": {"anisotropy_constant_MJ_per_m3": 0.039, "anisotropy_energy_meV_per_magnetic_atom": 0.034, "easy_axis": "b", "hard_axis": "[1 0 0.52]", "direction_is_clear_of_the_known_error": false, "orbital_moments_μB": {"spins along b": {"Cr": -0.017}, "spins along [−0.05 0 1]": {"Cr": -0.019}}}, "ground_state": {"method": "r²SCAN", "program": "dft", "energy_above_hull_meV_per_atom": 52, "magnetic_order": "antiferromagnetic"}, "notes_on_the_results": {"notes": ["In the calculated order, spins are parallel out to 3.60 Å, and opposed in all of the Cr–Cr pairs at 6.19 Å and in none at 6.53 Å. The real crystal's pattern can be another.", "Spin–orbit coupling is added to the collinear state by second variation. In r²SCAN the spin moments within atomic spheres are Cr ±2.73, S3 ±0.03, S4 ±0.04 μB. Without spin–orbit coupling, and on a rough k-mesh, the gap is about 0.8 eV.", "The easiest direction comes out as b. Spins along [−0.05 0 1] cost 0.0338 meV per magnetic atom more, and along [1 0 0.52], the hardest, 0.0668. The barrier between the first two is K = 0.0392 MJ/m³. K is less than semilocal functionals usually miss by in an insulator, so which direction is easier isn't settled.", "In meV per magnetic atom, the energy along [−0.05 0 1] less that along b is made of −0.012 from spin–orbit coupling in second variation and +0.045 from the dipolar fields between the atoms (without a sample's shape). Half the change in each element's spin–orbit energy is Cu +0.000, Cr −0.010, Zr −0.003, S +0.001. That splits what two elements cause together equally between them, and would add up to the first part if second order were exact.", "Orbital moments are means over a site's atoms, projected on orthogonalised (Löwdin) atomic orbitals, in second variation, and positive where parallel to the atom's spin.", "The dipolar part is summed over the spin density of the run without spin–orbit coupling. It leaves out each atom's field on itself, taking an atom to be all the points that lie nearest to it.", "In its projected form, r²SCAN sees the spin density only along the direction that is being tested, so a tilt of the spins away from that direction has no exchange field.", "The finest k-mesh has 480 points, with a smearing of 0.05 eV. The directions are compared by their free energies at that smearing. The PAW data and the cutoff, of 528 eV, are the defaults of the DFT code.", "The remaining notes are on the crystal's structure and ground state.", "The crystal lies 52 meV per atom above another structure of this formula, one from the Materials Project in space group Imma.", "Without a U, the gap in r²SCAN of a compound with moments on an open d shell can be several times too narrow."]}, "run_times": {"this_property": ["r²SCAN single point (14 atoms, 60 k-points, spin-polarised): 19 s on 4 vCPUs (Intel Xeon).", "NumPy and SciPy, dipolar sum over the spin density: 5 s on 4 vCPUs (Intel Xeon).", "r²SCAN single point with force-theorem magnetic anisotropy, continued from the converged state, 2 runs (14 atoms, 60 k-points, spin-polarised): 72 s and 4.3 min (480-point k-mesh for the non-self-consistent bands) on 4 vCPUs (Intel Xeon).", "Together these used 24 vCPU-minutes."]}}